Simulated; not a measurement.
{"formula": "HfSe3", "space_group": "P2_1/m", "property": "point defect", "of": {"defect": "I on Se's site", "site": ["Se", "2e", 0.7372, 0.25, 0.4469]}, "method": {"name": "HSE06 supercell at one k-point, with the atoms held where r²SCAN+rVV10 left them after a search in PBEsol, and corrected for its size", "program": "VASP 6.6.1, with our DFT code for the band gap and the permittivities, and pydefect 0.10.1 for the correction", "known_error": "Twenty donors' levels were 0.13 eV from measured ones on average, but the eight deeper than 0.1 eV were 0.3 off and the worst 1.2."}, "notes": ["A DX centre isn't ruled out, since the search has missed that deep state of charge −1 in other such donors. Only the nearest neighbours are listed, so longer bonds may be left out.", "A shallow level's depth isn't the hybrid's own, since the model takes its mass and permittivity from the study in r²SCAN.", "The remaining notes are on the crystal's structure and ground state.", "With spin–orbit coupling a gap in r²SCAN+rVV10 is usually too narrow, so it needn't be nearer the real one than the gap without."], "caution": "Some of these results are doubtful; see the notes after them.", "structure": {"cell": {"a": 5.404, "b": 3.726, "c": 9.464, "beta": 97.66}, "sites": [["Hf", "2e", 0.214, 0.25, 0.3435], ["Se", "2e", 0.047, 0.25, 0.8259], ["Se", "2e", 0.6117, 0.25, 0.8307], ["Se", "2e", 0.7372, 0.25, 0.4469]], "relaxed_in": "r²SCAN+rVV10", "starting_structure": "a calculated one from the Materials Project"}, "values": {"host_band_gap_eV": 0.94, "stable_charges": [1, 0], "transition_levels": [{"charges": "+1/0", "above_valence_band_eV": 0.9, "below_conduction_band_eV": 0.04, "kind": "shallow donor"}]}, "ground_state": {"method": "r²SCAN+rVV10", "program": "our DFT code", "energy_above_hull_meV_per_atom": 0, "magnetic_order": "none"}, "notes_on_the_results": {"notes": ["Charges from +1 to −1 were calculated, in a supercell of 48 atoms whose images lie 10.3 Å apart. There, at one mean-value k-point, away from Γ, VASP relaxed ten defect structures with PBEsol, and then, with r²SCAN+rVV10, the best at each charge that the defect held. A relaxation stops, often at its first step in the second functional, once it is predicted to gain under 4 meV more in the first or 8 meV in the second, and that gain is counted. One that runs out of steps may have up to 50 meV left. The size correction (after Kumagai and Oba) uses a static permittivity of 6.7 to 16.5 by axis. Of three sites it is on the one that is lowest at a charge of +1, by 0.06 and 0.10 eV in PBEsol. Its other charges were started only there, and on another site its levels may differ.", "VASP then ran HSE06 on two of the defect's structures and on the perfect cell, with the atoms held. Those are the states that were stable in r²SCAN or might become so, and the hybrid hasn't tested any other charge. The valence-band top is the perfect cell's highest level, moved by r²SCAN's step from its k-point to the true top, and the gap of 0.9 eV is HSE06's by our DFT code. These values leave out spin–orbit coupling, which narrows the ground state's gap by 0.11 eV.", "As the Fermi level rises through the gap, the defect's charge goes from +1 to 0. (+1/0) is shallow: no deeper state of its electron was found, and a hydrogen-like model with a calculated band mass of 0.42 free-electron masses binds it by roughly 0.041 eV. No negative state was found to be stable in the gap.", "Counting from the valence-band top, the study from r²SCAN+rVV10's energies, in the same gap, has (+1/0) shallow, about 0.041 eV from the conduction-band bottom by a hydrogen-like model.", "At a charge of +1, it has 4 Hf at 2.90 to 2.99 Å and 8 Se at 3.44 to 3.53 Å, where Se had 4 Hf at 2.71 to 2.88 Å and 8 Se at 3.43 to 3.55 Å.", "In HSE06 some of the charge is in a band at a charge of 0, so that state is left out.", "These further numbers aren't settled. A state at a charge of 0 isn't counted, since some of the charge is in a band. If it is counted, then by HSE06's own states, at +1 and 0, (+1/0) lies 0.58 eV inside the conduction band. The energy of so spread an electron depends on the cell. At its one k-point, the perfect crystal's lowest empty level lies 0.92 eV above the conduction-band bottom, and the electron gains up to 0.12 eV by exchange with itself.", "The remaining notes are on the crystal's structure and ground state.", "At its size, the gap in r²SCAN+rVV10 is typically 20 to 40% too narrow, by our tests, and can be under half the real one."]}, "run_times": {"this_property": ["Our DFT code, r²SCAN single point, 2 runs (8 atoms): 7 s (48 k-points) and 14 s (210 k-points) on 4 vCPUs (AMD EPYC).", "Our DFT code, r²SCAN single point with band energies (8 atoms, 126 k-points, bands at 191 k-points): 7 s on 16 vCPUs (AMD EPYC).", "Our DFT code, r²SCAN single point with band energies, 3 runs (8 atoms): from 10 s (126 k-points, bands at 19 k-points) to 12 s (126 k-points, bands at 24 k-points) on 4 vCPUs (AMD EPYC), summing to 33 s.", "Our DFT code, HSE06 single point with band energies (8 atoms, 80 k-points, bands at 4 k-points): 2.0 min on 16 vCPUs (Intel Xeon).", "Our DFT code, r²SCAN DFPT Γ-point phonons, permittivity and Born charges with their ground state (8 atoms, 126 k-points, 840-point k-mesh for the density and further k-points of its own for the field's response): 11 min on 16 vCPUs (AMD EPYC).", "pydefect, finite-size charge corrections, 10 runs: 2 to 3 s each on 4 vCPUs, summing to 21 s.", "Its runs, timed or not, include those on the perfect crystal, and the semilocal search for the defect's structures."]}}